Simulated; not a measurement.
{"formula": "CaMg2MoN4", "space_group": "Pmn2_1", "property": "piezoelectric response", "method": {"name": "r²SCAN, from the Berry phases and stresses of strained cells, the Born charges and the vibrations at Γ, at 0 K", "program": "dft", "known_error": "In our tests of r²SCAN on three crystals like wurtzite, d₃₃ was 2 to 20% from the measured one, and a soft crystal's coefficients, or those whose electrons' and atoms' parts largely cancel, can be much further off."}, "notes": ["The coefficients are the independent ones of one domain, in Voigt's notation, with x along a and y in the plane of a and b. e is for a held strain, and d for a free crystal. Both change sign in the inverted crystal.", "The remaining notes are on the crystal's structure and ground state.", "The gap in r²SCAN is typically 20 to 30% too narrow, by our tests."], "values": {"largest_longitudinal_e_C_per_m2": 1.19, "largest_longitudinal_d_pC_per_N": 15.7, "largest_shear_d_pC_per_N": 19.4, "size_of_hydrostatic_d_pC_per_N": 4.0, "largest_longitudinal_g_mV_m_per_N": 124, "largest_thickness_coupling_k2_percent": 8.8, "largest_shear_thickness_coupling_k2_percent": 13.5, "largest_clamped_film_e31f_C_per_m2": 1.38, "largest_harvesting_figure_GPa": 17.0, "e_C_per_m2": {"e15": 0.08, "e24": 0.41, "e31": 0.59, "e32": 0.32, "e33": -1.19}, "d_pC_per_N": {"d15": 1.2, "d24": 8.2, "d31": 9.2, "d32": 2.5, "d33": -15.7}, "elastic_constants_GPa": {"C11": 197, "C12": 115, "C13": 95.9, "C22": 160, "C23": 72.5, "C33": 143, "C44": 49.7, "C55": 70.0, "C66": 61.9}}, "structure": {"cell": {"a": 7.186, "b": 5.843, "c": 5.317}, "sites": [["Ca", "2a", 0, 0.1676, 0], ["Mg", "4b", 0.2464, 0.3306, 0.4831], ["Mo", "2a", 0, 0.8128, 0.4731], ["N", "2a", 0, 0.1317, 0.5379], ["N", "2a", 0, 0.7837, 0.1267], ["N", "4b", 0.2117, 0.6689, 0.5936]], "relaxed_in": "r²SCAN", "starting_structure": "a calculated one from the Alexandria database"}, "ground_state": {"method": "r²SCAN", "program": "dft", "energy_above_hull_meV_per_atom": 1, "magnetic_order": "none"}, "notes_on_the_results": {"notes": ["The longitudinal e is largest in size along c, at −1.19 C/m². Of that, +0.74 comes from the electrons with the atoms held, and −1.93 from the atoms' shifts.", "A plate's most nearly longitudinal thickness vibration has a coupling k² of up to 8.8%, with the plate's normal along c. Along it, the static permittivity with the cell held is 11.5, and the stiffness against stretching is 143 GPa. A shear thickness vibration's k² is up to 13.5%, with the normal along (x, y, z) = (0.57, 0.00, 0.82). Its motion is along (x, y, z) = (0.74, 0.00, −0.67), with an e of 0.76 C/m² in size and a stiffness at zero field of 37.7 GPa. The static permittivity along that normal is 10.9.", "In a film that its substrate holds in the plane, the transverse coefficient e₃₁,f, which is the charge on its faces for a stretch in the plane, is up to 1.38 C/m² in size, with the film's normal along c. With that normal, e₃₁,f is +1.38 C/m² for a stretch along (x, y, z) = (1.00, 0.00, 0.00), against +0.92 for one across that. Of the +1.38, −0.97 comes from the electrons with the atoms held, and +2.35 from the atoms' shifts. The harvesting figure e₃₁,f²/ε is up to 17.0 GPa, with the normal along c, where the film's relative permittivity is 12.6.", "In size, the largest longitudinal d is 15.7 pC/N, along c. The largest voltage coefficient g of a plate with electrodes on its faces, which is d over the free crystal's permittivity, both along its normal, is 124 mV m/N, along c. The largest shear coefficient of any cut is 19.4 pC/N in size, with the field along (x, y, z) = (0.57, 0.00, 0.82), and the shear in a plane that contains the field. The hydrostatic coefficient, which is the polarisation that an equal pressure on all sides gives, is 4.0 pC/N in size. For a field along the polar axis, in whichever sense gives the larger result, the least of the three principal strain coefficients is −9.2 pC/N."]}, "run_times": {"this_property": ["r²SCAN DFPT Γ-point phonons, permittivity and Born charges with their ground state (16 atoms, 48 k-points, further k-points of its own for the field's response): 32 s on 16 vCPUs (Intel Xeon).", "r²SCAN single point with Berry-phase polarisation, 7 runs (16 atoms, 100 k-points): 13 to 32 s each on 4 vCPUs (Intel Xeon), summing to 2.3 min.", "Together these used 18 vCPU-minutes."]}}